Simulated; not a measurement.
{"formula": "C24H31BN9Tl", "space_group": "R3m", "property": "band gap under pressure", "method": {"name": "r²SCAN+rVV10, from cells of slightly less and more volume with the shape and atoms relaxed, at 0 K", "program": "dft", "known_error": "In our tests of r²SCAN on nine mostly stiff crystals without moments, the gap's dE/d ln V was on average 1.0 eV from the measured one and its dE/dP 7 meV per GPa, though a soft crystal's error per GPa can be many times that."}, "notes": ["Its molecules, chains or layers are only weakly bound to one another, so the modulus, and any slope per GPa, is rough.", "The slopes leave out spin–orbit coupling, which can change them.", "The remaining notes are on the crystal's structure and ground state.", "In a crystal of molecules, the gap in r²SCAN+rVV10 was typically 35 to 45% narrower than by G₀W₀ in our tests."], "caution": "Some of these results are doubtful; see the notes after them.", "values": {"gap_slope_with_pressure_meV_per_GPa": -125, "gap_slope_with_log_volume_eV": 1.52, "least_direct_gap_slope_with_log_volume_eV": 1.52, "hydrostatic_bulk_modulus_GPa": 12.2}, "structure": {"cell": {"a": 16.663, "c": 7.97}, "sites": [["Tl", "3a", 0, 0, -0.0076], ["B", "3a", 0, 0, 0.4485], ["C", "9b", 0.0864, 0.9136, 0.5033], ["C", "9b", 0.1133, 0.8867, 0.2409], ["C", "9b", 0.118, 0.882, 0.9261], ["C", "9b", 0.1273, 0.8727, 0.4123], ["C", "9b", 0.1449, 0.8551, 0.0907], ["C", "9b", 0.1721, 0.8279, 0.4805], ["C", "18c", 0.1007, 0.3514, 0.0964], ["N", "9b", 0.0512, 0.9488, 0.3944], ["N", "9b", 0.0673, 0.9327, 0.2331], ["N", "9b", 0.2091, 0.7909, 0.5379], ["H", "3a", 0, 0, 0.5993], ["H", "9b", 0.0805, 0.9195, 0.6368], ["H", "9b", 0.143, 0.857, 0.8231], ["H", "18c", 0.023, 0.3818, 0.7499], ["H", "18c", 0.0428, 0.1931, 0.9143], ["H", "18c", 0.1167, 0.3907, 0.2131], ["H", "18c", 0.128, 0.4009, -0.0072]], "relaxed_in": "r²SCAN+rVV10", "starting_structure": "a measured one from the Crystallography Open Database"}, "ground_state": {"method": "r²SCAN+rVV10", "program": "dft", "energy_above_hull_meV_per_atom": 193, "band_gap_eV": 4.4, "band_gap_with_spin_orbit_eV": 4.4, "magnetic_order": "none"}, "notes_on_the_results": {"notes": ["With 2% less and more volume (steps of 0.02 in ln V), and the shape and atoms relaxed, the pressure changes by +0.27 and −0.22 GPa, which is a bulk modulus of 12.2 GPa. Each 1% of volume changes a by 0.28% and c by 0.43%.", "The r²SCAN+rVV10 gap changes by −31 meV when squeezed and by +30 meV when stretched, so dE/d ln V is 1.52 eV and dE/dP is −124.8 meV per GPa.", "The gap stays direct, so the least direct gap has nearly the same slope.", "In this method a strain lowers the structure's energy, so it is mechanically unstable, and these results are for it with its symmetry kept."]}, "run_times": {"this_property": ["r²SCAN+rVV10 relaxation in a fixed cell, 5 runs (66 atoms, 80 k-points): from 37 s (2 steps) to 1.9 min (8 steps) on 16 vCPUs (Intel Xeon), summing to 5.8 min.", "r²SCAN+rVV10 single point with band energies, 3 runs (66 atoms, 3×3×3 k-mesh, bands at 11 k-points): 20 to 24 s each on 16 vCPUs (Intel Xeon), summing to 65 s.", "Together these used 1.8 vCPU-hours."]}}